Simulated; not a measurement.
{"formula": "Rb2CoMnS4", "space_group": "Fddd", "property": "plasma frequency and Fermi velocity", "method": {"name": "r²SCAN+rVV10", "program": "The DFT code and BoltzTraP2 26.3.1", "known_error": "In our tests on 28 metals, its plasma frequencies missed the measured ones by 13% in the median and were mostly too high, most of all in the magnets Fe and FeSn, at 1.7 and 2.6 times the measured."}, "notes": ["BoltzTraP2 interpolated the bands from 313 irreducible k-points. The sums over the Fermi surface are at 300 K, without spin–orbit coupling. The plasma frequency is Drude's, unscreened. All electrons are taken to have one mean free path λ, which isn't calculated. Correlations that make electrons heavier are left out.", "These are the figures of the magnetic order that is given, and can change much with that order.", "The remaining notes are on the crystal's structure and ground state.", "r²SCAN+rVV10 can give a metal moments that are too large, or that the real one lacks, and can choose the wrong order."], "caution": "Some of these results are doubtful; see the notes after them.", "values": {"plasma_frequency_eV": 0.28, "rms_fermi_velocity_1e5_m_per_s": 0.89, "resistivity_times_mean_free_path_1e-16_ohm_m2": 634, "lowest_plasma_frequency_eV": 0.18, "highest_plasma_frequency_eV": 0.39, "resistivity_times_mean_free_path_along_best_axis_1e-16_ohm_m2": 366, "resistivity_times_mean_free_path_along_worst_axis_1e-16_ohm_m2": null, "spin_polarisation_of_current_percent": 100}, "structure": {"origin_choice": 2, "cell": {"a": 5.341, "b": 13.243, "c": 23.13}, "sites": [["Rb", "16g", 0.125, 0.125, 0.4467], ["Co", "8a", 0.125, 0.125, 0.125], ["Mn", "8b", 0.125, 0.125, 0.625], ["S", "32h", 0.1275, 0.28, 0.9286]], "relaxed_in": "r²SCAN+rVV10", "starting_structure": "a calculated one from the Alexandria database"}, "ground_state": {"method": "r²SCAN+rVV10", "program": "dft", "energy_above_hull_meV_per_atom": 12, "magnetic_order": "ferrimagnetic", "kind_of_order_is_decided_in_this_method": false}, "notes_on_the_results": {"notes": ["The plasma frequency is 0.39 eV along a, 0.22 along c and 0.18 along b, with a root mean square of 0.28.", "The resistivity times λ is 366 × 10⁻¹⁶ Ω m² along a, 914 along c and 1100 along b, with a harmonic mean of 634. A product of over 999 isn't given as a value, since it is only rough, and the k-mesh's noise can make it far too low.", "The mean plasma frequency is 0.00 eV for the spin of the positive moments and 0.28 eV for the spin of the negative moments, which add in squares. In these sums the two spins have 0.00 and 0.10 states per eV and atom. With one relaxation time, the current's spin polarisation is 100%, in favour of the spin of the negative moments.", "A plasma frequency under 0.2 eV may be mostly the k-mesh's noise.", "In this method it has few carriers, whose number rests on a slight overlap of the bands, so these figures are only rough.", "The remaining notes are on the crystal's structure and ground state.", "The ground state's bands, in r²SCAN+rVV10, touch or overlap only slightly, and that functional can close a real gap."]}, "run_times": {"this_property": ["r²SCAN+rVV10 single point with band energies, 5 runs (16 atoms, 320 k-points, spin-polarised): from 24 s (bands at 48 k-points) to 98 s (bands at 320 k-points) on 16 vCPUs, summing to 4.9 min.", "BoltzTraP2, band interpolation and Boltzmann transport, 3 runs (16 atoms, 10 bands): from 3 s (48 irreducible k-points) to 5 s (313 irreducible k-points) on 4 vCPUs (Intel Xeon), summing to 11 s.", "Together these used 80 vCPU-minutes."]}}